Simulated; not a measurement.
{"property": "core-level binding energies and their shifts (XPS)", "surface": "bare Co(0001)", "species": "What this step leaves on the surface.", "step": "Dissociative adsorption, on bare Co(0001): O₂ dissociates at its O–O bond", "equation": "O₂ → O* + O*", "notation": "A star marks what is bound to the surface.", "molecules": ["O₂, oxygen"], "structure_from": "r²SCAN+rVV10 in our DFT code relaxed it, after a search with a learned potential. In that functional the step's energy is -5.40 eV, where a negative one is downhill. That doesn't show that the step occurs, and the product may have lower forms.", "series": ["Core levels after a step on several surfaces: O₂ dissociates at its O–O bond, changing the surface"], "slab": "The slab was cut from the bulk crystal, with 4 atomic layers. The lowest 2 are held at the bulk's places. Here its cell has 64 Co and 2 O in all, on 0.84 nm², which makes 1.19 of the added species per nm².", "definition": "A binding energy is the energy that takes one electron out of that atom's core shell, with the other electrons relaxed and the nuclei held, as in the main line of an X-ray photoelectron spectrum (XPS). It counts from the Fermi level. For a shift from a gas, the clean face's work function is added. A shift is this line less the other, so that a positive one is a higher binding energy. Its initial-state part is the change in the depth of the shell's Kohn–Sham level without a hole, and its final-state part is the rest, which is negative where the hole is better screened. Satellites, multiplets and vibrations are left out.", "method": "Plane-wave PAW DFT in VASP 6.6.1, in r²SCAN, RPBE and PBEsol, all on that one structure, with a cutoff of 450 eV, real-space projectors, Gaussian smearing of 0.15 eV, a shifted 3×3 mesh, and the Coulomb kernel cut off across the vacuum. The PAW files are Co and O. Each energy is the difference of two self-consistent total energies, with and without the hole (ΔSCF). The hole is spherical and has no spin, and the rest of the core is frozen. The runs are spin-polarised, with a free moment. The electron goes to the Fermi level. Our own classical correction, for a charge and its mirror image with the calculated dipole, takes out the repulsion of the hole's periodic images. Charges are Bader's, from critic2, and count the hole's own. They're only a rough guide to a shift, since a hole makes its atom's basin swell, and the border between two atoms of one element moves easily. So a species' gain of Bader electrons overstates what the hole draws from the slab, most of all where its atom is bonded to the surface. A bond here is a distance within about 0.4 Å of the sum of two covalent radii.", "scale": "The calculation gives only differences, so each functional is made to match one measured line of each element, which no shift depends on: O 1s at 539.9 eV in H2O gas (as given by Ozaki et al., 2016); Co 2p3/2 at 778.06 eV from the Fermi level in CoTe₂ (as given by Shelke et al., 2025).", "known_errors": "Our lab check was on faces of metals, clean and with atoms or small molecules. r²SCAN missed 19 measured shifts of the substrate's own top atoms by 0.07 eV on average, or 20% of their mean size (RPBE by 0.06 eV and PBEsol by 0.06 eV), and by 0.1 at most, and had the right sign in 15 of the 15 of 0.2 eV or more. It missed 34 binding energies by 0.20 eV on average, or 0.05% (RPBE by 0.26 eV and PBEsol by 0.27 eV), and by 0.7 at most. In a change of those from one species or surface to another it missed by 0.29 eV, or 23% of the changes' mean size. That met our own marks. The scale of Co is set in a metallic crystal, and carries over to other materials less well. On such scales r²SCAN's binding energies of gases were off from measurements by -0.1 to +0.1 eV for Sn, -1.2 to -0.3 eV for Ti, -1.1 to -0.3 eV for Cr, +0.3 to +0.4 eV for Fe and +0.2 to +0.9 eV for Co (at most 0.3%), and no other element was tested. A distance between such a line and another element's has that error too, and shifts between like compounds should be surer. On the molecules by which we chose the PAW files, r²SCAN's shifts differed on average from those of all-electron PySCF, whose whole core relaxes, by 0.03 eV for O (2%; 8 molecules; 0.05 eV in the final-state part alone) and 0.04 eV for Co (5%; 2 molecules; 0.17 eV in the final-state part alone). In tests on Al, Cu or Ru, a line moved by 0.02 eV on average and 0.07 at most with the holes twice as far apart, at the same coverage (6 holes, in PBEsol); by 0.01 eV on average and 0.02 at most with a finer k-mesh (6 holes, in PBEsol); by 0.04 eV on average and 0.14 at most with a cutoff of 600 eV and exact projectors (6 holes, in r²SCAN). At the top of a tall species the holes' distance moved one by 0.11 eV. No thicker slab of a metal was tested. No shift of a surface species from a free molecule was checked against measurements, and such a one also has the error of the face's vacuum level. The lines are for this coverage, and include the field of the species in the other cells. In three PBEsol tests outside metals, a quarter of the coverage moved a line by 0.14 to 0.37 eV, or 14 to 27% of the species' change to the vacuum level. A line also depends on its structure: bonds 0.02 Å shorter moved one molecule's Hf 4f by 0.22 eV.", "substrate": {"about": "Its own lines are of a hole in a supercell of 36 atoms of the bulk crystal, at the slab's calculated lattice. The scales' crystals have lattices of their own, so even a pure metal's line can differ a little from the one that sets its scale.", "binding_energy_eV": {"Co 2p3/2": {"r²SCAN": 778.42, "RPBE": 778.29, "PBEsol": 778.35}}, "clean_face's_work_function_eV": {"r²SCAN": 5.01, "RPBE": 4.78, "PBEsol": 5.1}, "work_function_with_the_species_in_r²SCAN_eV": 5.35}, "lines": [{"line": "O 1s", "atom": "O1", "which_is": "O, bonded to 3 Co of the surface", "atoms_like_it_with_itself": 2, "bond_lengths_ang": {"surface Co": [1.83, 1.83, 1.92]}, "height_over_the_clean_face's_outermost_heavy_atom_ang": 1.2, "binding_energy_eV": {"r²SCAN": 529.09, "RPBE": 529.38, "PBEsol": 529.63}, "shifts": [{"from": "free H2O's O bonded to 2 H", "eV": {"r²SCAN": -5.8, "RPBE": -5.74, "PBEsol": -5.17}, "initial-state_part_in_r²SCAN_eV": 0.61, "final-state_part_in_r²SCAN_eV": -6.41}], "in_r²SCAN": {"bader_charge_without_and_with_the_hole_e": [-0.95, -0.7], "species'_gain_of_bader_electrons_with_the_hole": 0.77, "moment_without_and_with_the_hole_muB": [0.23, 0.1], "correction_for_the_hole's_images_already_included_eV": 0.0}}, {"line": "Co 2p3/2", "atom": "Co2", "which_is": "surface Co bonded to 9 Co, and to 2 O of the species", "atoms_like_it_with_itself": 1, "bond_lengths_ang": {"Co": "2.44 to 2.64", "species O": [1.92, 1.92]}, "height_over_the_clean_face's_outermost_heavy_atom_ang": 0.3, "doubt": "The atom has a moment, so its measured line is split by the hole's spin, and this is only about the mean of those parts.", "binding_energy_eV": {"r²SCAN": 778.47, "RPBE": 778.3, "PBEsol": 778.35}, "shifts": [{"from": "the substrate's own line", "eV": {"r²SCAN": 0.06, "RPBE": 0.01, "PBEsol": 0.0}, "initial-state_part_in_r²SCAN_eV": 0.04, "final-state_part_in_r²SCAN_eV": 0.02}], "in_r²SCAN": {"bader_charge_without_and_with_the_hole_e": [0.5, 0.31], "moment_without_and_with_the_hole_muB": [1.96, 0.59], "correction_for_the_hole's_images_already_included_eV": 0.0}}, {"line": "Co 2p3/2", "atom": "Co3", "which_is": "surface Co bonded to 9 Co, and to O of the species", "atoms_like_it_with_itself": 4, "bond_lengths_ang": {"Co": "2.39 to 2.64", "species O": [1.83]}, "height_over_the_clean_face's_outermost_heavy_atom_ang": 0.1, "doubt": "The atom has a moment, so its measured line is split by the hole's spin, and this is only about the mean of those parts.", "binding_energy_eV": {"r²SCAN": 778.48, "RPBE": 778.34, "PBEsol": 778.38}, "shifts": [{"from": "the substrate's own line", "eV": {"r²SCAN": 0.06, "RPBE": 0.04, "PBEsol": 0.03}, "initial-state_part_in_r²SCAN_eV": 0.05, "final-state_part_in_r²SCAN_eV": 0.01}], "in_r²SCAN": {"bader_charge_without_and_with_the_hole_e": [0.28, 0.12], "moment_without_and_with_the_hole_muB": [1.91, 0.58], "correction_for_the_hole's_images_already_included_eV": 0.0}}], "agreement_of_the_functionals": {"shifts_whose_sign_they_agree_on": 1, "shifts_whose_sign_they_disagree_on": 0, "other_shifts_within_0.1_eV_of_zero_in_one_or_more": 2, "their_mean_span": "0.24 eV, or 12% of the shifts' mean size"}, "clean_face's_top_atoms'_binding_energies_in_r²SCAN_eV": ["Co bonded to 9 Co, 0.0 Å deep: 778.28", "Co bonded to 12 Co, 1.9 Å deep: 778.47"], "structure": {"about": "In Å, with z along the outward normal. The atoms with lines are numbered, and the rest of the species and the slab's nearest atoms follow.", "cell_ang": [[9.853, 0.0, 0.0], [-4.927, 8.533, 0.0], [0.0, 0.0, 18.0]], "atoms": ["O1 0.00 0.00 0.00", "Co2 -0.08 1.66 -0.96", "Co3 2.55 1.61 -1.17", "O 1.40 2.42 0.00", "Co 1.22 3.82 -1.16", "Co -1.30 -0.54 -1.16", "Co 1.28 -0.59 -1.17", "Co 4.94 1.60 -1.26", "Co 3.68 2.33 -3.17", "Co 2.45 0.20 -3.15", "Co 3.71 -0.53 -1.27", "Co -2.50 1.62 -1.27", "Co -1.26 3.78 -1.27", "Co 1.21 2.32 -3.11", "Co 3.72 3.77 -1.26", "Co -1.21 2.31 -3.14", "Co 0.00 0.21 -3.11", "Co 4.92 5.85 -1.26", "Co 4.92 0.20 -3.18", "Co 2.45 4.45 -3.17", "Co 0.00 4.46 -3.17", "Co -2.47 0.19 -3.17"]}, "run_times": ["the ground state of a slab in VASP, in PBEsol and then RPBE and then r²SCAN (66 atoms): 3,083 s on 16 vCPUs (AMD EPYC).", "a core hole of a slab in VASP, in PBEsol and then RPBE and then r²SCAN, 3 runs (66 atoms): 4,761 to 6,291 s each on 16 vCPUs (AMD EPYC)."]}